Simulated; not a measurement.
{"formula": "YbB6", "space_group": "Pm-3m", "property": "sound speeds, the Debye temperature, and rough estimates of the thermal conductivity", "method": {"name": "Christoffel's equation for sound, starting from the crystal as relaxed in PBE", "program": "dft", "run_in": "PBE", "by_quantity": ["Debye temperature, longitudinal speed of sound, transverse speed of sound: PBE, from the elastic constants"], "in_general": "The elastic constants, from strained cells in the ground state's own method, give the speeds and the Debye temperature. Cahill's model gives the conductivity of a glass, and Slack's formula a rough one for the crystal, with no scattering calculated and the anharmonicity guessed from Poisson's ratio. In our test on 51 measured crystals, with r²SCAN's elastic constants, Slack's was typically off by a factor of 2.6, either way. The ground state's own program gives the stresses. Our own scripts fit the elastic constants to them, and apply the published formulas."}, "values": {"longitudinal_sound_speed_of_a_polycrystal_in_km/s": 6.82, "shear_sound_speed_of_a_polycrystal_in_km/s": 3.8, "Debye_mean_of_the_sound_speeds_in_km/s": 3.85, "highest_sound_speed_in_any_direction_in_km/s": 8.84, "lowest_sound_speed_in_any_direction_in_km/s": 2.55, "acoustic_impedance_of_a_polycrystal_in_MRayl": 38.5, "Debye_temperature_from_the_elastic_constants_in_K": 531, "least_lattice_thermal_conductivity_at_300_K_by_Cahill's_model_in_W/(m_K)": 1.37, "lattice_thermal_conductivity_at_300_K_by_Slack's_formula_in_W/(m_K)": null}, "structure": {"cell": {"a": 4.123}, "sites": [["Yb", "1a", 0, 0, 0], ["B", "6f", 0.2005, 0.5, 0.5]], "relaxed_in": "PBE", "starting_structure": "a calculated one from the Materials Project"}, "notes_on_the_results": {"notes": ["Sound, from the elastic constants by the DFT code's PBE: in a polycrystal 6.82 km/s lengthwise and 3.80 in shear, from a bulk modulus of 154 GPa, a shear modulus of 81.4 GPa and a density of 5.64 g/cm³. Its acoustic impedance is 38.5 MRayl.", "The three waves' speeds in km/s are 8.84, 2.55 and 2.55 along a. Over all directions they range from 2.55 to 8.84.", "Debye temperature: 531 K, from a mean speed of 3.85 km/s, which is over the single crystal's directions and weights the slowest waves most.", "Cahill's model gives 1.37 W/(m K) at 300 K for the conductivity that its lattice would have as a glass, which is roughly the least that it could have.", "In PBE it is a metal, whose electrons carry and scatter heat, so Slack's estimate is left out."]}, "run_times": {"this_calculation": ["PBE relaxation in a fixed cell for the elastic constants, 2 runs (7 atoms, 17×17×17 k-mesh, 5 steps): 38 to 39 s each on 16 vCPUs (Intel Xeon)."]}}